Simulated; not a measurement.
{"formula": "Sr2Cu4GeAs3", "space_group": "P-4m2", "property": "electric field gradients and quadrupole couplings", "method": {"name": "r²SCAN", "program": "dft", "known_error": "In our tests on 74 crystals, 83 quadrupole couplings of various elements lay typically 10% from the measured ones, and within 25% four times in five, though small ones can be far off."}, "notes": ["The gradients are for atoms at rest. Vzz is the tensor's principal value of largest size. A coupling is the size of eQVzz/h, for the isotope's tabulated quadrupole moment Q (Stone, IAEA, INDC(NDS)-0833, 2021). A site's number counts its element's sites in the structure's order."], "caution": "Some of these results are doubtful; see the notes after them.", "structure": {"cell": {"a": 4.242, "c": 10.273}, "sites": [["Sr", "2g", 0, 0.5, 0.2433], ["Cu", "1a", 0, 0, 0], ["Cu", "1b", 0.5, 0.5, 0], ["Cu", "2g", 0, 0.5, 0.6299], ["Ge", "1c", 0.5, 0.5, 0.5], ["As", "1d", 0, 0, 0.5], ["As", "2g", 0, 0.5, 0.8689]], "relaxed_in": "r²SCAN", "starting_structure": "a calculated one from the Alexandria database"}, "values": {"sites": {"Sr": {"Vzz_1e21_V_per_m2": 1.9, "asymmetry": 0.64, "isotope": "87Sr", "quadrupole_coupling_size_MHz": 14.0, "highest_NQR_line_MHz": 2.26}, "Cu1": {"Vzz_1e21_V_per_m2": 0.67, "asymmetry": 0.0, "Vzz_axis": "along c", "isotope": "63Cu", "quadrupole_coupling_size_MHz": 3.54, "highest_NQR_line_MHz": 1.77}, "Cu2": {"Vzz_1e21_V_per_m2": 0.75, "asymmetry": 0.0, "Vzz_axis": "along c", "isotope": "63Cu", "quadrupole_coupling_size_MHz": 3.99, "highest_NQR_line_MHz": 2.0}, "Cu3": {"Vzz_1e21_V_per_m2": -2.81, "asymmetry": 0.37, "Vzz_axis": "along c (towards a neighbouring As)", "isotope": "63Cu", "quadrupole_coupling_size_MHz": 14.9, "highest_NQR_line_MHz": 7.63}, "Ge": {"Vzz_1e21_V_per_m2": -17.9, "asymmetry": 0.0, "isotope": "73Ge", "quadrupole_coupling_size_MHz": 85.0, "highest_NQR_line_MHz": 14.2}, "As1": {"Vzz_1e21_V_per_m2": -15.1, "asymmetry": 0.0, "isotope": "75As", "quadrupole_coupling_size_MHz": 113, "highest_NQR_line_MHz": 56.7}, "As2": {"Vzz_1e21_V_per_m2": 1.9, "asymmetry": 0.57, "isotope": "75As", "quadrupole_coupling_size_MHz": 14.3, "highest_NQR_line_MHz": 7.52}}}, "ground_state": {"method": "r²SCAN", "program": "dft", "energy_above_hull_meV_per_atom": 14, "magnetic_order": "none"}, "notes_on_the_results": {"notes": ["By Löwdin's projections, Cu1's d orbitals hold 9.75 electrons, and dxy + dx²−y² − (dxz + dyz)/2 − dz² is +0.02, with z along the axis of Vzz; Cu2's d orbitals hold 9.75 electrons, and dxy + dx²−y² − (dxz + dyz)/2 − dz² is +0.02, with z along the axis of Vzz; Cu3's d orbitals hold 9.70 electrons, and dxy + dx²−y² − (dxz + dyz)/2 − dz² is −0.02, with z along the axis of Vzz. These counts move charge from anions to cations, so they compare only between sites with like neighbours, and to about 0.03 electron. A positive imbalance makes Vzz more positive, but uneven p orbitals, which aren't counted, often outweigh it.", "At Sr, Ge, As1 and As2, a coarser mesh of k-points may change the gradient by up to a quarter, or by 0.04 × 10²¹ V/m² where it is small."]}, "run_times": {"this_property": ["r²SCAN single point with electric field gradients (10 atoms, 2,250 k-points): 32 s on 16 vCPUs (AMD EPYC).", "r²SCAN single point with electric field gradients (10 atoms, 968 k-points): 59 s on 4 vCPUs (AMD EPYC).", "r²SCAN single point (10 atoms, 486 k-points): 52 s on 4 vCPUs (AMD EPYC).", "Together these used 16 vCPU-minutes."]}}